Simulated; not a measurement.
{"formula": "Sr8Bi2Sb3", "space_group": "Cmmm", "property": "relaxed structure and formation energy", "method": {"name": "r²SCAN+rVV10", "program": "dft"}, "notes": ["A learned potential took the relaxation's first steps, and DFT finished it. No distortion of lower symmetry was looked for, except any that an order of spins or orbitals brings, so the crystal may be unstable against one.", "The values with spin–orbit coupling rest on a further run, with no atom moved and the spins started along c. All the others leave it out.", "The hull is built from a list of measured and predicted phases of these elements, in the same method. Most of those were relaxed by a learned potential and then loosely by DFT, which in a few left the potential's cell as it was.", "Without spin–orbit coupling, which lowers free atoms of Tl, Pb, Bi and Po, the cohesive energy is too high.", "The states at the Fermi level are averaged over about 0.1 eV.", "A label such as Sr1 counts that element's sites, in the structure's order.", "Our list of phases has no other structure of this formula, so none was compared."], "caution": "Some of these results are doubtful; see the notes after them.", "values": {"formation_energy_eV_per_atom": -1.077, "energy_above_hull_meV_per_atom": 107, "cohesive_energy_eV_per_atom": 3.31, "band_gap_eV": 0.0, "states_at_fermi_level_per_eV_per_atom": 0.23, "unenhanced_sommerfeld_coefficient_mJ_per_K2_per_mol_of_atoms": 0.55, "density_g_per_cm3": 4.8, "volume_Å3_per_atom": 39.53, "magnetic_order": "ferromagnetic", "kind_of_order_is_decided_in_this_method": false, "net_moment_μB_per_formula_unit": 0.52, "formation_energy_with_spin_orbit_eV_per_atom": -1.069, "band_gap_with_spin_orbit_eV": 0.0, "states_at_fermi_level_with_spin_orbit_per_eV_per_atom": 0.25, "dimensions_of_bonding": 3, "is_polar": false, "nearest_neighbours_Å": {"Sr–Sb": 3.28, "Sr–Bi": 3.34}, "neighbours": {"Sr1": "2 Sb at 3.28 Å, 2 Bi at 3.34 Å and 6 Sr (1 at 4.03, 4 at 4.10 and 1 at 4.17 Å)", "Sr2": "4 Sb (2 at 3.35 and 2 at 3.62 Å), 2 Bi at 3.67 Å and 6 Sr (1 at 3.68, 4 at 3.90 and 1 at 4.17 Å)", "Sr3": "3 Sb (1 at 3.33 and 2 at 3.43 Å), 2 Bi at 3.54 Å and 6 Sr at 3.87 to 4.17 Å", "Bi": "8 Sr (2 at 3.34, 4 at 3.54 and 2 at 3.67 Å)", "Sb1": "8 Sr (4 at 3.33 and 4 at 3.35 Å) [cube]", "Sb2": "8 Sr (2 at 3.28, 4 at 3.43 and 2 at 3.62 Å) [cube]"}, "lowest_mixture_of_other_formulas": [{"formula": "Sr5Bi3", "space_group": "P6_3/mcm", "share_of_atoms": 0.41, "formation_energy_eV_per_atom": -1.096, "structure_is_from": "the Materials Project"}, {"formula": "Sr3Sb2", "space_group": "Pnma", "share_of_atoms": 0.385, "formation_energy_eV_per_atom": -1.257, "structure_is_by_analogy": true}, {"formula": "Sr5Sb3", "space_group": "P6_3/mcm", "share_of_atoms": 0.205, "formation_energy_eV_per_atom": -1.224, "structure_is_from": "the Materials Project"}], "energy_above_that_mixture_meV_per_atom": 107}, "structure": {"cell": {"a": 11.403, "b": 16.057, "c": 5.613}, "sites": [["Sr", "4i", 0, 0.1256, 0], ["Sr", "4i", 0, 0.3855, 0], ["Sr", "8q", 0.2377, 0.3795, 0.5], ["Bi", "4j", 0, 0.238, 0.5], ["Sb", "2c", 0.5, 0, 0.5], ["Sb", "4g", 0.2268, 0, 0]], "relaxed_in": "r²SCAN+rVV10", "before_relaxation": {"source": "a calculated one from the Alexandria database", "space_group": "Cmmm", "cell": {"a": 11.518, "b": 16.221, "c": 5.661}, "sites": [["Sr", "4i", 0, 0.1248, 0], ["Sr", "4i", 0, 0.3853, 0], ["Sr", "8q", 0.238, 0.3797, 0.5], ["Bi", "4j", 0, 0.2384, 0.5], ["Sb", "2c", 0.5, 0, 0.5], ["Sb", "4g", 0.2274, 0, 0]]}}, "notes_on_the_results": {"notes": ["The formation energy is relative to fcc Sr (ferromagnetic in r²SCAN+rVV10, unlike the real metal; the moments lower that metal by about 8 meV per Sr atom), rhombohedral Bi and rhombohedral Sb.", "The magnetic order is undecided, since no order with opposed spins was tried. DFT often gives a metal weak moments that the real one lacks, so this one's may not be real.", "Its electrons could fill whole bands, but these overlap the next by at least 0.85 eV."], "on_the_method": {"known_error": "On compounds with a large volume per atom in our tests, it missed measured formation enthalpies by 0.06 eV per atom and volumes by 1.7% on average. Its competing phases and elements may have used any of our builds. Put on one zero, their energies agreed within 0.13 meV per atom in nine of ten, but about one magnetic run in fifty ended in another state."}}, "run_times": {"relaxation_and_ground_state": ["The learned potential PET-MAD, first guess at the structure, which DFT may not use (13 atoms): 9 s on 4 vCPUs (Intel Xeon).", "r²SCAN+rVV10 single point, 2 runs (13 atoms): 19 s (72 k-points, light settings) and 20 s (16 k-points, spin-polarised) on 4 vCPUs (Intel Xeon).", "r²SCAN+rVV10 single point, 2 runs (13 atoms, 72 k-points, spin-polarised, light settings): 15 to 21 s each on 16 vCPUs (Intel Xeon).", "r²SCAN+rVV10 relaxation, 2 runs (13 atoms, spin-polarised): 43 s (180 k-points, 2 steps) and 45 s (80 k-points, 6 steps) on 16 vCPUs (Intel Xeon).", "r²SCAN+rVV10 single point with band energies (13 atoms, 180 k-points, bands at 86 k-points, spin-polarised): 48 s on 16 vCPUs (AMD EPYC).", "r²SCAN+rVV10 single point with density of states (13 atoms, 45 k-points, 360-point k-mesh for the density of states, spin-polarised): 28 s on 16 vCPUs (Intel Xeon).", "r²SCAN+rVV10+SOC single point with density of states (13 atoms, 45 k-points, 360-point k-mesh for the density of states): 2.1 min on 16 vCPUs (Intel Xeon).", "Together these used 91 vCPU-minutes."]}}